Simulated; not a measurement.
{"formula": "Tl2RuCl2F4", "space_group": "P-1", "property": "magnetic ground state among collinear orders", "method": {"name": "r²SCAN", "program": "dft", "known_error": "On insulators without a U in our tests, it told rightly whether a magnet has a net moment or is an antiferromagnet in 124 of 135, missed measured ordered moments by 0.4 μB on average, and gave an order to 9 of 22 that really have none. Its competing phases and elements may have used any of our builds. Put on one zero, their energies agreed within 0.13 meV per atom in nine of ten, but about one magnetic run in fifty ended in another state."}, "notes": ["The moments are spins alone, and a site's is that within a sphere whose radius is about 0.4 of its atom's shortest bond. That holds only a third to three quarters of a 4d or 5d ion's spin.", "A label such as F2 counts that element's sites, in the structure's order.", "The values with spin–orbit coupling rest on a further run, with no atom moved and the spins started along c. All the others leave it out.", "The crystal's structure is within 0.1 Å of space group C2/m.", "The magnetic orders were compared without spin–orbit coupling, which is strong on Ru, and can change which is lowest."], "caution": "Some of these results are doubtful; see the notes after them.", "structure": {"cell": {"a": 6.371, "b": 6.398, "c": 6.6, "alpha": 118.17, "beta": 117.45, "gamma": 91.73}, "sites": [["Tl", "2i", 0.2545, 0.7535, 0.4981], ["Ru", "1a", 0, 0, 0], ["Cl", "2i", 0.2643, 0.2613, 0.9985], ["F", "2i", 0.1131, 0.7331, 0.8467], ["F", "2i", 0.2659, 0.1002, 0.3671]], "relaxed_in": "r²SCAN", "starting_structure": "a calculated one from the Alexandria database"}, "values": {"magnetic_order": "antiferromagnetic", "kind_of_order_is_decided_in_this_method": true, "net_moment_μB_per_formula_unit": 0.0, "site_moments_μB": {"Ru": [1.12, -1.12], "F2": [0.03, -0.03], "F1": [0.11, -0.11]}, "with_spin_orbit": {"sizes_of_spin_moments_μB": {"Ru": 1.12}}, "without_it_on_the_same_k_points": {"sizes_of_spin_moments_μB": {"Ru": 1.12}}, "list_of_orders": [{"order": "spins opposed in all of the Ru–Ru pairs at 6.37 Å, none at 6.40 Å, all at 6.60 Å and none at 6.63 Å", "energy_meV_per_magnetic_atom": -5.1}, {"order": "spins opposed in none of the Ru–Ru pairs at 6.37 Å, all at 6.40 Å, none at 6.60 Å and all at 6.63 Å", "energy_meV_per_magnetic_atom": -4.9}, {"order": "the ground state's order (spins opposed in all of the Ru–Ru pairs at 6.37 Å, half at 6.40 Å, half at 6.60 Å and none at 6.63 Å)", "energy_meV_per_magnetic_atom": -4.8}, {"order": "spins opposed in all of the Ru–Ru pairs at 6.37 Å, all at 6.40 Å, none at 6.60 Å and none at 6.63 Å", "energy_meV_per_magnetic_atom": -4.5}, {"order": "parallel spins", "energy_meV_per_magnetic_atom": 0}]}, "ground_state": {"method": "r²SCAN", "program": "dft", "energy_above_hull_meV_per_atom": 4}, "notes_on_the_results": {"notes": ["By their coarse meshes of k-points, the list's energies can be several meV off.", "The crystal's relaxation began in space group I4/mmm with 9 atoms in the primitive cell, and didn't keep that symmetry.", "Spins are opposed in all of the Ru–Ru pairs at 6.37 Å and in half at 6.40 Å. With its spins parallel, the net moment is 2.00 μB per formula unit, which counts the spin outside the spheres too.", "This is the lowest state found from 20 collinear starts. The list's distances and energies, per Ru, are from rougher runs with fewer k-points, on one structure close to the final one. With the two compared states relaxed and with the full k-points, this state lies 4.2 meV per Ru below parallel spins. The order that is lowest in the list has no final run to set against this one, so the pattern of the opposed spins is in doubt. The list leaves out further states, from +0.4 up.", "Parallel spins gain 176 meV per Ru on leaving the crystal's symmetry, under which the electrons share a degenerate level's orbitals equally. That comes from filling some of those orbitals rather than others, together with the distortion, and mostly from the filling if the atoms hardly move. The comparison of the orders allows for it.", "The ground state's band edges weren't searched for again with spin–orbit coupling, so its gap with that may be too wide.", "Without a U, the gap in r²SCAN of a compound with moments on an open d shell can be several times too narrow."]}}